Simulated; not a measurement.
{"property": "core-level binding energies and their shifts (XPS)", "surface": "bare CoSi₂(111), ending in a Si–Co–Si trilayer", "species": "SiHCl3 (trichlorosilane), after a reaction on the surface. It is split into Cl2Si (bonded to the surface's Co and Si), H (bonded to the surface's Si) and Cl (bonded to the surface's Co and Si). Within the adsorbate 1 Si–H and 1 Si–Cl bonds opened.", "structure_from": "r²SCAN+rVV10 in our DFT code relaxed it, after a search with a learned potential. That search was for the whole adsorbate and met this product on the way, so other products may lie lower, and the barrier to it wasn't calculated. In that functional it lies at -1.45 eV from the clean slab and the free adsorbate.", "series": ["Core levels of the products of the adsorption of the chlorosilanes on bare CoSi₂(111), ending in a Si–Co–Si trilayer, changing the number of Cl", "Core levels of the products of the adsorption of SiHCl3 on bare silicides and aluminides, changing the compound"], "slab": "The slab was cut from the bulk crystal, with 3 Si–Co–Si trilayers. The lowest is held at the bulk's places. Here its cell has 55 Si, 27 Co, H and 3 Cl in all, on 1.10 nm², which makes 0.91 of the added species per nm².", "definition": "A binding energy is the energy that takes one electron out of that atom's core shell, with the other electrons relaxed and the nuclei held, as in the main line of an X-ray photoelectron spectrum (XPS). It counts from the Fermi level. For a shift from a gas, the clean face's work function is added. A shift is this line less the other, so that a positive one is a higher binding energy. Its initial-state part is the change in the depth of the shell's Kohn–Sham level without a hole, and its final-state part is the rest, which is negative where the hole is better screened. Satellites, multiplets and vibrations are left out.", "method": "Plane-wave PAW DFT in VASP 6.6.1, in r²SCAN, RPBE and PBEsol, all on that one structure, with a cutoff of 450 eV, real-space projectors, Gaussian smearing of 0.15 eV, a shifted 3×3 mesh, and the Coulomb kernel cut off across the vacuum. The PAW files are Si_GW, Co, H and Cl_GW. Each energy is the difference of two self-consistent total energies, with and without the hole (ΔSCF). The hole is spherical and has no spin, and the rest of the core is frozen. The runs have no spin. The electron goes to the Fermi level. Our own classical correction, for a charge and its mirror image with the calculated dipole, takes out the repulsion of the hole's periodic images. Charges are Bader's, from critic2, and count the hole's own. They're only a rough guide to a shift, since a hole makes its atom's basin swell, and the border between two atoms of one element moves easily. So a species' gain of Bader electrons overstates what the hole draws from the slab, most of all where its atom is bonded to the surface. A bond here is a distance within about 0.4 Å of the sum of two covalent radii. For H that is 0.3 Å, so a line's fragment may be named without an H that bridges to the surface.", "scale": "The calculation gives only differences, so each functional is made to match one measured line of each element, which no shift depends on: Si 2p3/2 at 107.1 eV in SiH4 gas (our estimate from the 107.3 eV that Ozaki et al., 2016 give for Si 2p, which we take for the doublet's centre); Cl 2p3/2 at 207.39 eV in HCl gas (as given by Beach, 1985); Co 2p3/2 at 778.06 eV from the Fermi level in CoTe₂ (as given by Shelke et al., 2025).", "known_errors": "Our lab check was on faces of metals, clean and with atoms or small molecules. r²SCAN missed 19 measured shifts of the substrate's own top atoms by 0.07 eV on average, or 20% of their mean size (RPBE by 0.06 eV and PBEsol by 0.06 eV), and by 0.1 at most, and had the right sign in 15 of the 15 of 0.2 eV or more. It missed 34 binding energies by 0.20 eV on average, or 0.05% (RPBE by 0.26 eV and PBEsol by 0.27 eV), and by 0.7 at most. In a change of those from one species or surface to another it missed by 0.29 eV, or 23% of the changes' mean size. That met our own marks. It had no case like this one, with such a species on this sort of substrate, so these values' errors may be larger. The scale of Co is set in a metallic crystal, and carries over to other materials less well. On such scales r²SCAN's binding energies of gases were off from measurements by -0.1 to +0.1 eV for Sn, -1.2 to -0.3 eV for Ti, -1.1 to -0.3 eV for Cr, +0.3 to +0.4 eV for Fe and +0.2 to +0.9 eV for Co (at most 0.3%), and no other element was tested. A distance between such a line and another element's has that error too, and shifts between like compounds should be surer. On the molecules by which we chose the PAW files, r²SCAN's shifts differed on average from those of all-electron PySCF, whose whole core relaxes, by 0.18 eV for Si (7%; 6 molecules; 0.11 eV in the final-state part alone), 0.09 eV for Cl (3%; 7 molecules; 0.03 eV in the final-state part alone) and 0.04 eV for Co (5%; 2 molecules; 0.17 eV in the final-state part alone). In tests on Al, Cu or Ru, a line moved by 0.02 eV on average and 0.07 at most with the holes twice as far apart, at the same coverage (6 holes, in PBEsol); by 0.01 eV on average and 0.02 at most with a finer k-mesh (6 holes, in PBEsol); by 0.04 eV on average and 0.14 at most with a cutoff of 600 eV and exact projectors (6 holes, in r²SCAN). At the top of a tall species the holes' distance moved one by 0.11 eV. No thicker slab of a metal was tested. No shift of a surface species from a free molecule was checked against measurements, and such a one also has the error of the face's vacuum level. The lines are for this coverage, and include the field of the species in the other cells. In three PBEsol tests outside metals, a quarter of the coverage moved a line by 0.14 to 0.37 eV, or 14 to 27% of the species' change to the vacuum level. A line also depends on its structure: bonds 0.02 Å shorter moved one molecule's Hf 4f by 0.22 eV.", "substrate": {"about": "Its own lines are of a hole in a supercell of 81 atoms of the bulk crystal, at the slab's calculated lattice. The scales' crystals have lattices of their own, so even a pure metal's line can differ a little from the one that sets its scale.", "binding_energy_eV": {"Co 2p3/2": {"r²SCAN": 778.54, "RPBE": 778.61, "PBEsol": 778.59}, "Si 2p3/2": {"r²SCAN": 99.39, "RPBE": 99.5, "PBEsol": 99.58}}, "clean_face's_work_function_eV": {"r²SCAN": 5.29, "RPBE": 5.06, "PBEsol": 5.2}, "work_function_with_the_species_in_r²SCAN_eV": 5.15}, "lines": [{"line": "Si 2p3/2", "atom": "Si1", "which_is": "Si in Cl2Si, bonded to 2 Cl, and to Co and Si of the surface", "atoms_like_it_with_itself": 1, "bond_lengths_ang": {"Cl": [2.06, 2.06], "surface Co": [2.17], "surface Si": [2.46]}, "height_over_the_clean_face's_outermost_heavy_atom_ang": 1.7, "binding_energy_eV": {"r²SCAN": 101.26, "RPBE": 101.2, "PBEsol": 101.24}, "shifts": [{"from": "the substrate's own line", "eV": {"r²SCAN": 1.87, "RPBE": 1.7, "PBEsol": 1.66}, "initial-state_part_in_r²SCAN_eV": 1.53, "final-state_part_in_r²SCAN_eV": 0.34}, {"from": "free SiHCl3's Si bonded to H and 3 Cl", "eV": {"r²SCAN": -2.99, "RPBE": -3.06, "PBEsol": -2.94}, "initial-state_part_in_r²SCAN_eV": 0.13, "final-state_part_in_r²SCAN_eV": -3.12}], "in_r²SCAN": {"bader_charge_without_and_with_the_hole_e": [1.86, 1.02], "species'_gain_of_bader_electrons_with_the_hole": 1.37, "correction_for_the_hole's_images_already_included_eV": -0.01}}, {"line": "Cl 2p3/2", "atom": "Cl2", "which_is": "Cl, bonded to Si and Co of the surface", "atoms_like_it_with_itself": 1, "bond_lengths_ang": {"surface Si": [2.19], "surface Co": [2.36]}, "height_over_the_clean_face's_outermost_heavy_atom_ang": 1.7, "binding_energy_eV": {"r²SCAN": 198.79, "RPBE": 198.82, "PBEsol": 198.88}, "shifts": [{"from": "free SiHCl3's Cl bonded to Si", "eV": {"r²SCAN": -2.52, "RPBE": -2.63, "PBEsol": -2.51}, "initial-state_part_in_r²SCAN_eV": 0.68, "final-state_part_in_r²SCAN_eV": -3.2}], "in_r²SCAN": {"bader_charge_without_and_with_the_hole_e": [-0.66, -0.09], "species'_gain_of_bader_electrons_with_the_hole": 0.48, "correction_for_the_hole's_images_already_included_eV": -0.01}}, {"line": "Cl 2p3/2", "atom": "Cl3", "which_is": "Cl in Cl2Si, bonded to Si", "atoms_like_it_with_itself": 2, "bond_lengths_ang": {"Si": [2.06]}, "height_over_the_clean_face's_outermost_heavy_atom_ang": 2.9, "binding_energy_eV": {"r²SCAN": 199.15, "RPBE": 199.15, "PBEsol": 199.18}, "shifts": [{"from": "free SiHCl3's Cl bonded to Si", "eV": {"r²SCAN": -2.16, "RPBE": -2.3, "PBEsol": -2.21}, "initial-state_part_in_r²SCAN_eV": 0.21, "final-state_part_in_r²SCAN_eV": -2.37}], "in_r²SCAN": {"bader_charge_without_and_with_the_hole_e": [-0.73, -0.05], "species'_gain_of_bader_electrons_with_the_hole": 0.62, "range_of_the_like_atoms'_initial-state_shifts_from_this_one_eV": [0.0, 0.09], "correction_for_the_hole's_images_already_included_eV": -0.07}}, {"line": "Si 2p3/2", "atom": "Si4", "which_is": "surface Si bonded to H, 3 Co and 3 Si, and to Si of the species", "atoms_like_it_with_itself": 1, "bond_lengths_ang": {"H": [1.61], "Co": [2.23, 2.24, 2.3], "Si": [2.53, 2.6, 2.61], "species Si": [2.46]}, "height_over_the_clean_face's_outermost_heavy_atom_ang": -0.1, "binding_energy_eV": {"r²SCAN": 99.44, "RPBE": 99.52, "PBEsol": 99.6}, "shifts": [{"from": "the substrate's own line", "eV": {"r²SCAN": 0.05, "RPBE": 0.02, "PBEsol": 0.02}, "initial-state_part_in_r²SCAN_eV": -0.01, "final-state_part_in_r²SCAN_eV": 0.06}], "in_r²SCAN": {"bader_charge_without_and_with_the_hole_e": [0.92, -0.14], "correction_for_the_hole's_images_already_included_eV": 0.0}}, {"line": "Co 2p3/2", "atom": "Co5", "which_is": "surface Co bonded to 7 Si, and to Si of the species", "atoms_like_it_with_itself": 1, "bond_lengths_ang": {"Si": "2.22 to 2.45", "species Si": [2.17]}, "height_over_the_clean_face's_outermost_heavy_atom_ang": -0.4, "binding_energy_eV": {"r²SCAN": 778.93, "RPBE": 778.95, "PBEsol": 778.92}, "shifts": [{"from": "the substrate's own line", "eV": {"r²SCAN": 0.39, "RPBE": 0.34, "PBEsol": 0.33}, "initial-state_part_in_r²SCAN_eV": 0.43, "final-state_part_in_r²SCAN_eV": -0.04}], "in_r²SCAN": {"bader_charge_without_and_with_the_hole_e": [-1.15, -0.85], "correction_for_the_hole's_images_already_included_eV": 0.0}}, {"line": "Co 2p3/2", "atom": "Co6", "which_is": "surface Co bonded to 7 Si, and to Cl of the species", "atoms_like_it_with_itself": 1, "bond_lengths_ang": {"Si": "2.28 to 2.38", "species Cl": [2.36]}, "height_over_the_clean_face's_outermost_heavy_atom_ang": -0.5, "binding_energy_eV": {"r²SCAN": 778.25, "RPBE": 778.31, "PBEsol": 778.32}, "shifts": [{"from": "the substrate's own line", "eV": {"r²SCAN": -0.29, "RPBE": -0.3, "PBEsol": -0.27}, "initial-state_part_in_r²SCAN_eV": -0.11, "final-state_part_in_r²SCAN_eV": -0.18}], "in_r²SCAN": {"bader_charge_without_and_with_the_hole_e": [-0.8, -0.55], "correction_for_the_hole's_images_already_included_eV": 0.0}}, {"line": "Si 2p3/2", "atom": "Si7", "which_is": "surface Si bonded to 3 Co and 3 Si, and to Cl of the species", "atoms_like_it_with_itself": 1, "bond_lengths_ang": {"Co": [2.21, 2.22, 2.31], "Si": [2.57, 2.6, 2.6], "species Cl": [2.19]}, "height_over_the_clean_face's_outermost_heavy_atom_ang": 0.0, "binding_energy_eV": {"r²SCAN": 99.65, "RPBE": 99.72, "PBEsol": 99.81}, "shifts": [{"from": "the substrate's own line", "eV": {"r²SCAN": 0.26, "RPBE": 0.23, "PBEsol": 0.23}, "initial-state_part_in_r²SCAN_eV": 0.34, "final-state_part_in_r²SCAN_eV": -0.08}], "in_r²SCAN": {"bader_charge_without_and_with_the_hole_e": [0.98, 0.0], "correction_for_the_hole's_images_already_included_eV": 0.0}}], "agreement_of_the_functionals": {"shifts_whose_sign_they_agree_on": 7, "shifts_whose_sign_they_disagree_on": 0, "other_shifts_within_0.1_eV_of_zero_in_one_or_more": 1, "their_mean_span": "0.09 eV, or 7% of the shifts' mean size"}, "clean_face's_top_atoms'_binding_energies_in_r²SCAN_eV": ["Si bonded to 3 Co and 3 Si, 0.0 Å deep: 98.54", "Co bonded to 7 Si, 0.7 Å deep: 778.24", "Si bonded to 4 Co and 3 Si, 1.4 Å deep: 99.23", "Si bonded to 4 Co, 2.9 Å deep: 99.33"], "structure": {"about": "In Å, with z along the outward normal. The atoms with lines are numbered, and the rest of the species and the slab's nearest atoms follow.", "cell_ang": [[11.259, 0.0, 0.0], [-5.629, 9.75, 0.0], [0.0, 0.0, 21.0]], "atoms": ["Si1 0.00 0.00 0.00", "Cl2 1.61 3.15 0.01", "Cl3 -0.99 1.31 1.24", "Si4 -1.48 -0.91 -1.75", "Co5 0.47 0.26 -2.11", "Co6 2.42 3.51 -2.18", "Si7 0.44 2.43 -1.68", "Cl 0.95 -1.27 1.32", "H -1.46 -1.02 -0.14", "Co -1.37 3.48 -2.38", "Co -1.37 -3.02 -2.46", "Co -3.28 0.23 -2.42", "Si 2.40 5.75 -1.76", "Si 2.42 -0.86 -1.68", "Si 4.36 2.38 -1.69", "Si 4.25 4.54 -3.13", "Si 2.35 1.34 -3.07", "Si 0.52 -1.89 -3.09", "Si 0.51 4.58 -3.11", "Si 2.38 3.49 -4.55", "Si -1.41 1.31 -3.12", "Si 0.49 0.25 -4.56", "Si -3.30 -1.93 -3.17"]}, "run_times": ["the ground state of a slab in VASP, in PBEsol and then RPBE and then r²SCAN (86 atoms): 1,365 s on 16 vCPUs (AMD EPYC).", "a core hole of a slab in VASP, in PBEsol and then RPBE and then r²SCAN, 7 runs (86 atoms): 902 to 1,469 s each on 16 vCPUs (AMD EPYC, Intel Xeon)."]}